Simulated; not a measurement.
{"formula": "HfZr2Ir2PdAl3", "space_group": "Amm2", "property": "Mössbauer parameters", "of": {"nucleus": "193Ir"}, "method": {"name": "r²SCAN", "program": "dft", "known_error": "These runs use's own PAW data, which differ from the ground state's."}, "notes": ["Spin–orbit coupling is left out, which can move the gradients at and beside Hf and Ir. In our tests it moved some heavy elements' by next to nothing, and Bi's in Bi₂Se₃ by over half."], "values": {"sites": {"Ir": {"isomer_shift_mm_per_s": 1.78, "quadrupole_splitting_mm_per_s": 6.83, "Vzz_1e21_V_per_m2": 44.3, "asymmetry": 0.02, "Vzz_axis": "along a"}}}, "structure": {"cell": {"a": 3.458, "b": 12.462, "c": 7.223}, "sites": [["Hf", "2a", 0, 0, 0], ["Zr", "4d", 0, 0.2036, 0.3889], ["Ir", "4e", 0.5, 0.1655, 0.0921], ["Pd", "2a", 0, 0, 0.5944], ["Al", "2b", 0.5, 0, 0.3318], ["Al", "4e", 0.5, 0.1301, 0.7241]], "relaxed_in": "r²SCAN", "starting_structure": "a calculated one from the Open Quantum Materials Database"}, "ground_state": {"method": "r²SCAN", "program": "dft", "energy_above_hull_meV_per_atom": 12, "magnetic_order": "none"}, "notes_on_the_results": {"notes": ["The parameters are for atoms at rest. Velocities are for the γ ray of 73 keV. The splitting has the sign of eQVzz, for the ground level's tabulated quadrupole moment Q of +751 mb (Stone, IAEA, INDC(NDS)-0833, 2021).", "By Löwdin's projections in the DFT code, Ir's d orbitals hold 8.02 electrons, and dxy + dx²−y² − (dxz + dyz)/2 − dz² is 0.00, with z along the axis of Vzz. These counts move charge from anions to cations, so they compare only between sites with like neighbours, and to about 0.03 electron. A positive imbalance makes Vzz more positive, but uneven p orbitals, which aren't counted, often outweigh it.", "The isomer shift is against Ir metal, from the density at the nucleus by a straight line that is fitted to the measured shifts of 7 sites. So few sites make the known error itself unsure, and five of them are complex ions, which we calculated in salts of our own choice."]}, "run_times": {"this_property": ["r²SCAN single point with electric field gradients (9 atoms, 2,880 k-points): 3.1 min on 4 vCPUs (Intel Xeon).", "r²SCAN single point with electric field gradients on a coarser k-mesh as a check (9 atoms, 1,248 k-points): 69 s on 4 vCPUs (Intel Xeon).", "r²SCAN single point (9 atoms, 576 k-points): 49 s on 4 vCPUs (AMD EPYC).", "Together these used 20 vCPU-minutes."]}}